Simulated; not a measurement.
{"molecule": "Y(NH2)2", "what": "How diamidoyttrium ionises, takes up an electron and breaks into ions, in the gas", "formula": "H4N2Y", "ligands": {"NH2": "amido"}, "about": "Each species is calculated as one molecule in vacuum, in its lowest form found. Molecules are chosen to fill series, and some have never been made.", "series": ["The ions of M(NH2)2, in the gas", "The ions of YX2, in the gas", "The ions of Y(NH2)ₙ, in the gas", "Ions by the loss of NH2 from M(NH2)2, in the gas", "Ions by the loss of X from YX2, in the gas", "Ions by the loss of NH2 from Y(NH2)ₙ, in the gas"], "method": {"program": "PySCF 2.15.1, with density fitting. Our own code converges most of its orbitals, by direct minimisation, moves the atoms, and does some of its sums in a faster order.", "structures": "Relaxed in ωB97X-D3(BJ) and def2-TZVP (def2-SVP on C and H past 12 atoms), with core potentials beyond Kr, and with diffuse s and p functions for an anion. Differences of its forces gave the harmonic vibrations. Hirshfeld's charges and spins rest on spherical, spin-restricted Hartree–Fock atoms in their ground configurations, with fractional fillings.", "search": "A neutral's shapes, conformers and spins were searched with the learned potential OrbMol-v2, and then with DFT. Each ion was relaxed in its likely spins, first in def2-SVP, from the neutral's structure, from forms that the potential proposed and, with up to 8 atoms, from stretched and bent ones. It's the lowest form that any start reached, even if its bonds changed. Other isomers weren't searched for, and may lie lower.", "energies": "Differences of single points on those structures, with all electrons and scalar relativity (X2C), in x2c-TZVPPall with diffuse s, p and d functions (on H, x2c-TZVPall with a diffuse s). Each electronic state is the lowest found in ωB97X-D3(BJ), and the other methods start from it. Open shells are unrestricted, and so is a singlet where that was found to lower it. The main method is ωB97M-V, whose VV10 term is added after convergence, and B2GP-PLYP is a double hybrid. Each species has the spin that is lowest in ωB97M-V, unless all three other functionals put another lower. PBE0, and r²SCAN more so, tend to spread a hole or an extra electron too widely, which makes such ions too stable. An anion counts only if it holds its electron, in ωB97M-V and at its own structure, since the energy of one that doesn't depends on the basis.", "CCSD(T)": "On BHandHLYP's determinant of the same state, in x2c-QZVPPall with diffuse s to f functions (on H, x2c-TZVPPall with diffuse s and p). The empty orbitals are cut to the natural ones with fillings over about 10⁻⁴, and MP2 adds the rest. The valence is correlated, with the outer core of groups 1 to 12 and the filled d shell of groups 13 and 14. It isn't extrapolated to a complete basis.", "shared_terms": "Every method's value includes the same spin–orbit shift, from two-component X2C with Boettger's screening, in a split-valence basis, with 30% exact and 70% non-collinear Slater exchange, whose spin part is scaled where a transition metal's spin would otherwise change. In tests that scaling itself lowered a state by up to 0.14 eV (2% of an ionisation energy), and which states had it isn't recorded. The shift can also miss much of a degenerate level's lowering, which matters most in small radicals of heavy metals. Adiabatic values and thresholds are for 0 K, with the same unscaled zero-point energies. Vertical ones have none. An affinity is positive where the anion lies below the neutral.", "neutrals_whose_search_was_refined_in_PBE0-D3(BJ)_in_dft": ["Y(NH2)2", "NH2"]}, "checks_against_measurements": ["On 24 measured vertical ionisation energies of transition metals' compounds (d⁰ and d¹⁰ halides and oxides, metallocenes and two carbonyls), ωB97M-V is off by a mean of 0.22 eV (2.3%), which passes the limit of 5% that was set beforehand, as do its trends. It had no case like this one, so this counts as unchecked.", "On 23 measured adiabatic ionisation energies of transition metals' compounds (small oxides, carbonyls, Cp compounds and three monofluorides), ωB97M-V is off by a mean of 0.22 eV (2.9%), which passes the limit of 5% that was set beforehand, as do its trends. It had no case like this one, so this counts as unchecked.", "On 36 measured adiabatic electron affinities of transition metals' compounds (mostly oxides and carbonyls, with only two halides), ωB97M-V is off by a mean of 0.20 eV (9.8%), which passes the limit of 12% that was set beforehand, as do its trends. It had no case like this one, so this counts as unchecked.", "On 14 measured vertical detachment energies (two thirds of them of metal halides' closed-shell anions), ωB97M-V is off by a mean of 0.13 eV (2.7%), but that is too few to judge. It gave no value for 1 more. Its mean signed error is -2.0%, and its largest is 0.22 eV. Its differences between related molecules are 17% off, and 5 of the 5 that are clearly not zero have the right sign. The other methods' mean errors are PBE0-D3(BJ) 11.1% on 14, r²SCAN-D4 15.0% on 14, B2GP-PLYP-D3(BJ) 5.4% on 14, CCSD(T) 1.2% on 14.", "On 16 measured thresholds of dissociative ionisation (of halomethanes, three hydrides and three carbonyls), ωB97M-V is off by a mean of 0.25 eV (2.1%), which passes the limit of 3% that was set beforehand, as do its trends. It had no case like this one, so this counts as unchecked.", "Vertical affinities and the other thresholds have no check of their own."], "check_of_the_search": "120 of these molecules, of up to 25 atoms, were drawn at random and calculated again from other starts, with twice the search. Of 63 main-group ones, 59 kept their ionisation energies and adiabatic affinity within 0.05 eV (about 0.5% of an ionisation energy), and in 1 a value changed by over 0.2 eV or only one search found the ion. Of 57 with a transition metal, 54 kept their ionisation energies and adiabatic affinity within 0.05 eV (about 0.5% of an ionisation energy), and in none a value changed by over 0.2 eV or only one search found the ion.", "check_in_a_second_code": "Psi4 1.11 repeated ωB97M-V's single points for 56 small molecules drawn at random, from its own first guess and with no search for the electronic state. Of 99 adiabatic ionisation energies and affinities, 88 agree within 0.02 eV (about 0.2% of an ionisation energy, or 1% of an affinity), and 9 differ by over 0.1 eV. In 8 of those Psi4's total energies are the higher, as they would be if it stopped in a higher state. The median difference is 0.3 meV. ", "ionisation": {"vertical_ionisation_energy": {"eV": {"ωB97M-V": 5.48, "PBE0-D3(BJ)": 5.56, "r²SCAN-D4": 5.48, "B2GP-PLYP-D3(BJ)": 5.57, "CCSD(T)": 5.61}, "agreement": "They agree on its sign, and span 0.13 eV (2% of ωB97M-V's).", "of_which_eV": {"spin–orbit": 0.0}}, "adiabatic_ionisation_energy": {"eV": {"ωB97M-V": 5.41, "PBE0-D3(BJ)": 5.47, "r²SCAN-D4": 5.4, "B2GP-PLYP-D3(BJ)": 5.51, "CCSD(T)": 5.56}, "agreement": "They agree on its sign, and span 0.16 eV (3% of ωB97M-V's).", "of_which_eV": {"zero-point": 0.04, "spin–orbit": 0.0}}, "the_ion's_relaxation_from_the_neutral's_structure_in_ωB97M-V_eV": -0.11, "the_orbital_that_is_emptied_in_ωB97M-V": {"percent_on": {"Y 5s": 69, "Y 4d": 14, "beyond the free atoms' filled and partly filled shells": 14}, "rms_radius_Å": 2.1, "without_that_electron_it_is_a": "singlet"}}, "attachment": {"vertical_electron_affinity": {"eV": {"ωB97M-V": 0.69, "PBE0-D3(BJ)": 0.62, "r²SCAN-D4": 0.54, "B2GP-PLYP-D3(BJ)": 0.68, "CCSD(T)": 0.86}, "agreement": "They agree on its sign, and span 0.32 eV (46% of ωB97M-V's).", "of_which_eV": {"spin–orbit": 0.0}}, "adiabatic_electron_affinity": {"eV": {"ωB97M-V": 0.76, "PBE0-D3(BJ)": 0.67, "r²SCAN-D4": 0.59, "B2GP-PLYP-D3(BJ)": 0.75, "CCSD(T)": 0.93}, "agreement": "They agree on its sign, and span 0.34 eV (45% of ωB97M-V's).", "of_which_eV": {"zero-point": 0.05, "spin–orbit": 0.0}}, "anion's_vertical_detachment_energy": {"eV": {"ωB97M-V": 0.75, "PBE0-D3(BJ)": 0.67, "r²SCAN-D4": 0.58, "B2GP-PLYP-D3(BJ)": 0.73, "CCSD(T)": 0.92}, "agreement": "They agree on its sign, and span 0.34 eV (45% of ωB97M-V's).", "of_which_eV": {"spin–orbit": 0.0}}, "the_ion's_relaxation_from_the_neutral's_structure_in_ωB97M-V_eV": -0.02, "the_extra_electron's_orbital_in_the_relaxed_anion_in_ωB97M-V": {"percent_on": {"Y 5s": 68, "Y 4d": 9, "beyond the free atoms' filled and partly filled shells": 19}, "rms_radius_Å": 2.9, "without_that_electron_it_is_a": "doublet"}}, "breaking": {"a_threshold_is": "The least energy that an electron has to bring, for two parts at rest in their lowest forms. An ion can appear later than that, since no barrier or rate of breaking is calculated, and attachment happens only at the molecule's resonances, which aren't calculated either. A negative threshold means that the step gives out energy. To break a bond into neutrals or an ion pair, an electron usually has to excite the molecule first, which can take several eV more than the energy given. Only the breaks that are listed were calculated, and another, such as one within a ligand or the loss of H2 or HX, may need less.", "breaks": [{"parts": [{"species": "Y(NH2)", "name": "amidoyttrium", "spins": {"Y(NH2)": "singlet", "Y(NH2)⁺": "doublet"}, "in_ωB97M-V_eV": {"adiabatic ionisation energy": 6.08}, "notes": ["The lowest form found of Y(NH2)⁻ doesn't hold its electron in ωB97M-V."]}, {"species": "NH2", "name": "amino radical", "spins": {"NH2": "doublet", "NH2⁺": "triplet", "NH2⁻": "singlet"}, "in_ωB97M-V_eV": {"adiabatic ionisation energy": 11.11, "adiabatic electron affinity": 0.67}}], "thresholds": [{"bond dissociation energy at 0 K": "Y(NH2)2 → Y(NH2) + NH2", "eV": {"ωB97M-V": 3.58, "PBE0-D3(BJ)": 3.76, "r²SCAN-D4": 3.91, "B2GP-PLYP-D3(BJ)": 3.64, "CCSD(T)": 3.56}, "agreement": "They agree on its sign, and span 0.35 eV (10% of ωB97M-V's).", "of_which_eV": {"zero-point": -0.15, "spin–orbit": 0.0}}, {"dissociative ionisation": "e⁻ + Y(NH2)2 → Y(NH2)⁺ + NH2 + 2 e⁻", "eV": {"ωB97M-V": 9.66, "PBE0-D3(BJ)": 9.64, "r²SCAN-D4": 9.55, "B2GP-PLYP-D3(BJ)": 9.66, "CCSD(T)": 9.72}, "agreement": "They agree on its sign, and span 0.17 eV (2% of ωB97M-V's).", "of_which_eV": {"zero-point": -0.14, "spin–orbit": 0.0}, "dissociation_energy_of_Y(NH2)2⁺_into_these_in_ωB97M-V_eV": 4.25}, {"dissociative ionisation": "e⁻ + Y(NH2)2 → Y(NH2) + NH2⁺ + 2 e⁻", "eV": {"ωB97M-V": 14.69, "PBE0-D3(BJ)": 14.86, "r²SCAN-D4": 14.99, "B2GP-PLYP-D3(BJ)": 14.73, "CCSD(T)": 14.68}, "agreement": "They agree on its sign, and span 0.31 eV (2% of ωB97M-V's).", "of_which_eV": {"zero-point": -0.21, "spin–orbit": 0.0}, "dissociation_energy_of_Y(NH2)2⁺_into_these_in_ωB97M-V_eV": 9.27}, {"dissociative attachment": "e⁻ + Y(NH2)2 → Y(NH2) + NH2⁻", "eV": {"ωB97M-V": 2.91, "PBE0-D3(BJ)": 3.22, "r²SCAN-D4": 3.38, "B2GP-PLYP-D3(BJ)": 3.0, "CCSD(T)": 2.83}, "agreement": "They agree on its sign, and span 0.55 eV (19% of ωB97M-V's).", "of_which_eV": {"zero-point": -0.16, "spin–orbit": 0.0}, "dissociation_energy_of_Y(NH2)2⁻_into_these_in_ωB97M-V_eV": 3.67}, {"ion pair": "e⁻ + Y(NH2)2 → Y(NH2)⁺ + NH2⁻ + e⁻", "eV": {"ωB97M-V": 8.99, "PBE0-D3(BJ)": 9.1, "r²SCAN-D4": 9.02, "B2GP-PLYP-D3(BJ)": 9.01, "CCSD(T)": 9.0}, "agreement": "They agree on its sign, and span 0.11 eV (1% of ωB97M-V's).", "of_which_eV": {"zero-point": -0.15, "spin–orbit": 0.0}}]}], "notes": ["In ωB97M-V the lowest dissociative ionisation here is e⁻ + Y(NH2)2 → Y(NH2)⁺ + NH2 + 2 e⁻, at 9.66 eV. It's the lowest in the other methods too."]}, "structures": [{"species": "Y(NH2)2", "spin": "doublet", "⟨S²⟩_in_ωB97M-V": 0.75, "in_ωB97X-D3(BJ)": {"parts": [{"part": "Y", "count": 1, "Hirshfeld_charge_e": 0.56, "Hirshfeld_spin": 0.96}, {"part": "NH2", "count": 2, "distances_Å": {"Y–N": 2.127}, "Hirshfeld_charge_e": -0.28, "Hirshfeld_spin": 0.02}], "angles_degrees": {"N–Y–N": [116]}, "zero_point_energy_eV": 1.301, "harmonic_wavenumbers_cm⁻¹": "112 205 207 394 457 503 507 569 596 1564 1576 3531 3538 3613 3613", "atoms_Å": "Y 0.000 0.000 0.000; N -0.464 -0.234 -2.063; H 0.189 -0.129 -2.834; H -1.359 -0.468 -2.478; N -1.592 -0.338 1.369; H -2.549 -0.600 1.161; H -1.532 -0.264 2.381"}}, {"species": "Y(NH2)2⁺", "spin": "singlet", "starts_relaxed": {"by the learned potential": 26, "by DFT": 5}, "in_ωB97X-D3(BJ)": {"parts": [{"part": "Y", "count": 1, "Hirshfeld_charge_e": 1.31}, {"part": "NH2", "count": 2, "distances_Å": {"Y–N": 2.064}, "Hirshfeld_charge_e": -0.16}], "angles_degrees": {"N–Y–N": [109]}, "zero_point_energy_eV": 1.339, "harmonic_wavenumbers_cm⁻¹": "136 224 262 471 528 620 636 648 673 1574 1589 3523 3534 3595 3596", "atoms_Å": "Y 0.000 0.000 0.000; N -0.569 -0.254 -1.967; H -0.023 -0.149 -2.819; H -1.503 -0.521 -2.268; N -1.625 -0.350 1.223; H -2.557 -0.589 0.890; H -1.691 -0.327 2.237"}}, {"species": "Y(NH2)2⁻", "spin": "singlet", "spins_relaxed": ["singlet", "triplet"], "starts_relaxed": {"by the learned potential": 44, "by DFT": 10}, "in_ωB97X-D3(BJ)": {"parts": [{"part": "Y", "count": 1, "Hirshfeld_charge_e": -0.24}, {"part": "NH2", "count": 2, "distances_Å": {"Y–N": 2.166}, "Hirshfeld_charge_e": -0.38}], "angles_degrees": {"N–Y–N": [117]}, "zero_point_energy_eV": 1.255, "harmonic_wavenumbers_cm⁻¹": "85 126 147 357 368 374 413 513 534 1545 1556 3504 3509 3607 3608", "atoms_Å": "Y 0.000 0.000 0.000; N -0.467 -0.222 -2.103; H 0.240 -0.085 -2.822; H -1.330 -0.457 -2.580; N -1.623 -0.337 1.393; H -2.595 -0.587 1.248; H -1.487 -0.252 2.398"}}], "run_times": ["ωB97X-D3(BJ) relaxations of a neutral species, with its vibrations, and its single points in four functionals and with spin–orbit coupling, and its ions at that structure, its Hartree–Fock orbitals and its dipole in small fields, in PySCF, 3 runs (3 to 7 atoms): 36 to 520 s each on 4 vCPUs (AMD EPYC).", "CCSD(T) in a quadruple-zeta basis, in PySCF, 3 runs (7 atoms): 40 to 338 s each on 8 vCPUs (AMD EPYC).", "search over the ions' shapes, conformers and spins, with the learned potential OrbMol-v2, 3 runs (3 to 7 atoms): 16 to 38 s each on 4 vCPUs (AMD EPYC).", "ωB97X-D3(BJ) relaxations of a cation, with its vibrations, and its single points in four functionals and with spin–orbit coupling, in PySCF, 3 runs (3 to 7 atoms): 22 to 299 s each on 4 vCPUs (AMD EPYC).", "ωB97X-D3(BJ) relaxations of an anion, with its vibrations, and its single points in four functionals and with spin–orbit coupling, in PySCF, 2 runs (3 to 7 atoms): 26 to 479 s each on 4 vCPUs (AMD EPYC).", "search over shapes, conformers and spins, with the learned potential OrbMol-v2 (4 atoms): 22 s on 4 vCPUs (AMD EPYC).", "CCSD(T) in a quadruple-zeta basis, in PySCF, 5 runs (3 to 4 atoms): 9 to 70 s each on 4 vCPUs (AMD EPYC).", "ωB97X-D3(BJ) relaxations of an anion, in PySCF (4 atoms): 142 s on 4 vCPUs (AMD EPYC)."]}